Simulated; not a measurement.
{"material": "amorphous SiO₂/largely crystalline HfO₂ with an oxide layer of 50% Ce and 50% Ge", "family": "dipole layers between amorphous silica and largely crystalline hafnia", "design": {"dopant": "Ge", "codopant": "Ce", "share": 50}, "added_cations_1e14_per_cm2": {"Ce": 3.63, "Ge": 3.63}, "method": "Learned potentials made this structure. NEP89 quenched the two films, and PET-MAD relaxed them, and then, with every mass set to 25 u, melted the middle of the stack at 5000 K, held it at 3200 K for 4.5 ps, cooled it to 1400 K in 9 ps and then to 100 K, and relaxed it. r²SCAN at 500 eV (PAW, Γ point, dipole correction) then relaxed it for up to 12 steps, towards 0.12 eV/Å. Atoms tagged 0 stayed where the potentials put them, and those tagged 2 moved as one body. The undoped stacks' and crystalline oxides' values were calculated beforehand in the DFT code, with the same PAW files. A threshold shift is the vacuum step of a blank, which is the same stack with a layer of HfO₂, less this stack's.", "check_against_measurements": "This method missed its check: for six elements, differences between mean shifts were 0.32 V off, where 0.25 was allowed and predicting no change gives 0.44. That supports a large change's direction, and not its size. The other quantities are unchecked. No measured shift was compared for Ce. No measured shift was compared for Ge.", "limits": "There is no silicon channel, gate metal or fixed charge, and the layer was put at the interface by hand. The potentials have no explicit long-range electrostatics. PET-MAD's energies favour large dipoles more than r²SCAN's do, so it probably exaggerates differences between layers. The slab's free faces can set its gap. The melt's height is fixed by an assumed volume for each oxide, which the added thickness mostly repeats.", "note": "This is one small glass. Its step scatters from glass to glass by 0.6 to 1.2 V, depending on the layer, so only the mean of many is a prediction. A state's shares are as the DFT code divides it among the atoms, and another division would give other shares.", "zero_of_the_shifts": "The blank only adds HfO₂ to HfO₂, which should shift nothing, yet its vacuum step lies 0.26 ± 0.05 V from that of the stack with no layer, for an unknown cause. So the zero of these shifts is unsure by about that much, and those from the blank were mostly more negative than the measured ones.", "threshold_shift_of_all_cells_V": {"mean": -0.392, "standard_error": 0.061, "cells": 122, "mean_from_the_stack_with_no_layer": -0.126}, "r2SCAN": {"vacuum_step_hafnia_less_silica_eV": -0.918, "slab_gap_eV": 1.633, "highest_filled_state_shares": {"Si": 0.01, "O": 0.91, "Hf": 0.01, "Ce": 0.07, "Ge": 0.0}, "lowest_empty_state_shares": {"Si": 0.0, "O": 0.03, "Hf": 0.0, "Ce": 0.97, "Ge": 0.0}, "threshold_shift_V": -0.475, "largest_force_left_eV_per_angstrom": 0.108, "dopants": {"Ce": {"effective_coordination_number": 5.07, "oxygen_bond_angstrom": 2.232, "share_of_its_oxygens_on_Si": 0.26, "share_of_its_oxygens_on_Hf": 0.68}, "Ge": {"effective_coordination_number": 4.45, "oxygen_bond_angstrom": 1.823, "share_of_its_oxygens_on_Si": 0.5, "share_of_its_oxygens_on_Hf": 0.44}}, "Si_O_Si_bridges": 42, "oxygens_on_one_Si": 12, "O_O_bonds": 0}, "structure_from_the_learned_potentials": {"cell_angstrom": [10.5, 10.5, 29.0], "elements": "Si O O O O O O O O O Si Si O Si O O O O O Si O O Si Si Si O O Si O O O O O Si Si Si Si O O O Si O Si O O Si O Si O O O O O O O Si Si O O Si O Si Si O O Si O O O O O Si Hf Hf O Hf Hf O O O Hf O Hf O O O O O O O O O O O Hf Hf O O O O O O O O O O O Hf O O O Hf O Hf Hf O Hf O O Hf O Hf Hf O O Hf O O Hf O O Hf Hf O Hf O O O Hf O Hf O O Hf O O Ce O Ce O O O O Ce Ge O O Ge O O O Ce O Ge O O Ge O", "tags": "010010000000111110100001100110100011110101010110101010110010011000011110111212122212222222211122112221121221121212111212122211122111212111121221111111111111111111111111", "positions_angstrom": [[1.001, 0.464, 6.142], [0.84, 9.462, 9.939], [0.733, 9.462, 5.515], [10.414, 1.648, 5.801], [3.14, 5.959, 15.894], [9.079, 9.995, 8.479], [3.467, 5.588, 7.354], [7.79, 6.24, 5.154], [2.524, 7.428, 5.529], [0.857, 7.606, 7.467], [3.625, 1.691, 6.606], [9.263, 5.832, 5.737], [7.755, 0.851, 11.846], [2.262, 6.357, 14.584], [4.176, 5.308, 11.622], [6.52, 3.395, 11.829], [5.776, 5.825, 13.662], [1.061, 4.887, 7.704], [2.795, 0.191, 11.265], [0.24, 6.236, 8.097], [2.949, 3.075, 7.092], [9.174, 3.035, 7.834], [0.988, 7.881, 5.864], [7.954, 4.13, 11.586], [2.935, 4.393, 11.12], [4.939, 6.402, 5.206], [7.831, 2.153, 5.776], [8.894, 1.662, 10.958], [0.181, 6.5, 9.705], [4.55, 7.909, 7.286], [5.044, 1.618, 10.149], [6.599, 3.22, 7.834], [0.977, 0.293, 7.748], [2.572, 4.368, 7.967], [4.66, 6.458, 12.7], [0.032, 10.487, 9.038], [0.875, 6.672, 11.207], [7.215, 9.016, 10.328], [10.41, 6.859, 5.144], [5.254, 7.833, 11.986], [3.802, 6.824, 6.321], [7.83, 2.082, 9.788], [9.294, 2.764, 6.21], [7.991, 4.569, 9.962], [5.089, 1.95, 5.938], [5.703, 8.366, 10.547], [2.954, 4.134, 9.509], [7.906, 3.385, 8.811], [9.233, 3.056, 11.73], [3.947, 0.714, 7.839], [4.971, 1.203, 12.642], [9.305, 6.053, 7.361], [10.191, 1.126, 10.19], [6.349, 5.993, 7.316], [1.558, 5.198, 11.418], [3.307, 1.373, 12.266], [7.565, 9.588, 8.81], [6.233, 4.165, 5.379], [0.97, 9.709, 12.694], [6.339, 5.727, 5.709], [6.504, 0.295, 8.584], [4.964, 0.39, 9.067], [1.714, 9.423, 11.306], [2.498, 0.951, 5.694], [7.126, 8.416, 7.791], [6.422, 2.822, 6.247], [9.533, 4.225, 5.484], [8.261, 5.039, 12.873], [5.645, 7.073, 9.573], [2.96, 2.891, 11.802], [4.698, 9.493, 9.881], [5.906, 7.376, 8.021], [1.686, 3.052, 19.676], [8.844, 3.167, 19.764], [1.795, 9.359, 18.11], [8.839, 7.096, 23.427], [5.295, 8.052, 19.71], [1.835, 8.35, 21.843], [3.609, 9.479, 20.114], [1.838, 0.376, 22.037], [3.588, 9.762, 22.326], [5.337, 8.35, 21.845], [7.154, 5.707, 18.344], [0.091, 5.946, 23.85], [3.588, 3.139, 23.798], [8.838, 5.624, 22.041], [0.088, 8.386, 23.799], [5.336, 3.1, 21.841], [7.084, 3.138, 23.797], [7.087, 8.388, 23.802], [3.589, 0.699, 23.851], [1.14, 7.575, 14.8], [10.308, 1.871, 19.42], [3.684, 0.105, 16.206], [3.588, 4.511, 22.326], [0.088, 9.761, 22.329], [10.48, 7.014, 19.734], [1.8, 4.204, 18.113], [0.088, 3.138, 23.796], [7.087, 0.699, 23.856], [1.838, 3.101, 21.841], [5.311, 2.688, 15.504], [0.075, 4.252, 20.237], [3.588, 5.948, 23.854], [5.438, 9.403, 18.165], [8.837, 8.35, 21.845], [5.34, 0.375, 22.037], [0.254, 0.186, 18.447], [8.099, 2.819, 14.989], [5.337, 5.625, 22.038], [0.069, 3.852, 16.231], [7.087, 9.761, 22.331], [2.071, 7.819, 11.217], [1.839, 7.096, 23.425], [5.512, 3.024, 19.695], [9.676, 9.253, 14.669], [8.59, 0.846, 15.326], [8.837, 0.374, 22.042], [7.945, 7.536, 13.944], [5.338, 1.846, 23.425], [7.009, 9.539, 20.239], [8.838, 1.846, 23.426], [5.337, 7.096, 23.427], [7.086, 5.949, 23.851], [5.417, 6.697, 18.058], [3.589, 10.469, 18.217], [3.651, 3.876, 20.027], [0.088, 0.699, 23.852], [1.839, 1.848, 23.424], [8.646, 6.996, 17.875], [0.129, 9.518, 20.181], [1.763, 7.986, 19.67], [7.086, 4.512, 22.326], [7.271, 1.832, 19.856], [0.089, 4.512, 22.326], [8.709, 4.319, 18.151], [7.049, 4.402, 20.17], [10.188, 1.433, 14.157], [8.835, 8.188, 19.658], [1.84, 5.626, 22.035], [6.922, 0.281, 18.594], [3.584, 8.389, 23.796], [8.837, 3.1, 21.843], [4.894, 0.925, 14.855], [3.541, 6.92, 19.806], [5.94, 3.92, 17.859], [10.243, 3.83, 14.296], [10.312, 0.51, 16.537], [1.096, 10.234, 14.728], [10.302, 7.04, 12.367], [9.508, 5.958, 15.026], [8.768, 9.849, 18.373], [7.069, 5.093, 15.914], [10.47, 5.625, 17.556], [6.815, 3.254, 16.243], [1.51, 5.013, 14.075], [1.745, 6.798, 17.94], [9.791, 7.515, 14.081], [3.356, 6.93, 13.523], [2.897, 1.067, 13.808], [5.006, 1.364, 18.748], [3.547, 5.551, 17.892], [7.12, 7.027, 19.923], [7.436, 5.911, 14.304], [7.511, 1.658, 17.083], [6.714, 0.199, 14.884], [6.221, 1.724, 11.464], [2.156, 1.323, 18.759]]}, "structure_after_r2SCAN": {"cell_angstrom": [10.5, 10.5, 29.0], "elements": "Si O O O O O O O O O Si Si O Si O O O O O Si O O Si Si Si O O Si O O O O O Si Si Si Si O O O Si O Si O O Si O Si O O O O O O O Si Si O O Si O Si Si O O Si O O O O O Si Hf Hf O Hf Hf O O O Hf O Hf O O O O O O O O O O O Hf Hf O O O O O O O O O O O Hf O O O Hf O Hf Hf O Hf O O Hf O Hf Hf O O Hf O O Hf O O Hf Hf O Hf O O O Hf O Hf O O Hf O O Ce O Ce O O O O Ce Ge O O Ge O O O Ce O Ge O O Ge O", "tags": "010010000000111110100001100110100011110101010110101010110010011000011110111212122212222222211122112221121221121212111212122211122111212111121221111111111111111111111111", "positions_angstrom": [[1.001, 0.464, 6.142], [0.819, 9.416, 9.889], [0.733, 9.462, 5.515], [10.414, 1.648, 5.801], [3.123, 6.036, 15.773], [9.079, 9.995, 8.479], [3.467, 5.588, 7.354], [7.79, 6.24, 5.154], [2.524, 7.428, 5.529], [0.857, 7.606, 7.467], [3.625, 1.691, 6.606], [9.263, 5.832, 5.737], [7.734, 0.848, 11.838], [2.208, 6.399, 14.492], [4.13, 5.314, 11.591], [6.482, 3.38, 11.796], [5.713, 5.836, 13.612], [1.061, 4.887, 7.704], [2.766, 0.164, 11.182], [0.24, 6.236, 8.097], [2.949, 3.075, 7.092], [9.174, 3.035, 7.834], [0.988, 7.881, 5.864], [7.904, 4.128, 11.547], [2.905, 4.384, 11.094], [4.939, 6.402, 5.206], [7.831, 2.153, 5.776], [8.887, 1.649, 10.958], [0.139, 6.489, 9.691], [4.55, 7.909, 7.286], [5.035, 1.625, 10.117], [6.599, 3.22, 7.834], [0.977, 0.293, 7.748], [2.572, 4.368, 7.967], [4.606, 6.477, 12.654], [0.027, 10.482, 9.032], [0.849, 6.645, 11.174], [7.214, 9.018, 10.326], [10.41, 6.859, 5.144], [5.228, 7.844, 11.958], [3.802, 6.824, 6.321], [7.839, 2.076, 9.776], [9.294, 2.764, 6.21], [7.965, 4.578, 9.939], [5.089, 1.95, 5.938], [5.705, 8.371, 10.533], [2.966, 4.125, 9.494], [7.906, 3.385, 8.811], [9.197, 3.068, 11.698], [3.947, 0.714, 7.839], [4.923, 1.16, 12.577], [9.305, 6.053, 7.361], [10.193, 1.107, 10.204], [6.349, 5.993, 7.316], [1.51, 5.159, 11.373], [3.26, 1.351, 12.185], [7.565, 9.588, 8.81], [6.233, 4.165, 5.379], [0.939, 9.662, 12.614], [6.339, 5.727, 5.709], [6.504, 0.295, 8.584], [4.964, 0.386, 9.054], [1.701, 9.38, 11.245], [2.498, 0.951, 5.694], [7.126, 8.416, 7.791], [6.422, 2.822, 6.247], [9.533, 4.225, 5.484], [8.203, 5.053, 12.811], [5.653, 7.07, 9.571], [2.927, 2.873, 11.746], [4.701, 9.488, 9.859], [5.906, 7.376, 8.021], [1.552, 3.029, 19.464], [8.723, 3.136, 19.551], [1.672, 9.337, 17.888], [8.716, 7.065, 23.206], [5.192, 8.02, 19.498], [1.713, 8.319, 21.621], [3.489, 9.458, 19.901], [1.716, 0.344, 21.816], [3.465, 9.731, 22.105], [5.215, 8.319, 21.623], [7.048, 5.68, 18.15], [-0.032, 5.915, 23.629], [3.465, 3.108, 23.576], [8.716, 5.592, 21.819], [-0.035, 8.355, 23.578], [5.214, 3.069, 21.62], [6.961, 3.107, 23.575], [6.965, 8.358, 23.581], [3.467, 0.668, 23.63], [1.079, 7.602, 14.713], [10.192, 1.862, 19.191], [3.535, 0.022, 16.021], [3.466, 4.48, 22.105], [-0.035, 9.73, 22.107], [10.354, 7.002, 19.549], [1.666, 4.174, 17.899], [-0.034, 3.107, 23.574], [6.964, 0.668, 23.634], [1.716, 3.07, 21.62], [5.237, 2.628, 15.37], [-0.057, 4.225, 20.021], [3.466, 5.917, 23.632], [5.321, 9.372, 17.957], [8.714, 8.319, 21.623], [5.217, 0.344, 21.815], [0.147, 0.167, 18.263], [8.001, 2.776, 14.776], [5.214, 5.594, 21.816], [-0.071, 3.745, 16.052], [6.965, 9.73, 22.109], [2.06, 7.776, 11.15], [1.717, 7.064, 23.203], [5.404, 2.977, 19.487], [9.597, 9.258, 14.579], [8.525, 0.812, 15.151], [8.714, 0.343, 21.82], [7.904, 7.53, 13.852], [5.216, 1.815, 23.203], [6.892, 9.51, 20.012], [8.715, 1.816, 23.205], [5.215, 7.065, 23.205], [6.964, 5.918, 23.629], [5.311, 6.651, 17.884], [3.474, 10.44, 18.033], [3.53, 3.842, 19.796], [-0.034, 0.668, 23.63], [1.716, 1.817, 23.203], [8.531, 6.965, 17.676], [0.006, 9.499, 19.966], [1.636, 7.962, 19.459], [6.964, 4.481, 22.105], [7.145, 1.792, 19.654], [-0.034, 4.481, 22.104], [8.606, 4.295, 17.947], [6.93, 4.369, 19.959], [10.122, 1.403, 13.968], [8.713, 8.16, 19.438], [1.718, 5.595, 21.813], [6.811, 0.25, 18.383], [3.461, 8.358, 23.575], [8.714, 3.069, 21.621], [4.817, 0.861, 14.751], [3.425, 6.902, 19.616], [5.851, 3.878, 17.672], [10.186, 3.8, 14.126], [10.249, 0.54, 16.352], [1.059, 10.245, 14.645], [10.269, 7.01, 12.32], [9.481, 5.966, 14.96], [8.658, 9.823, 18.14], [7.026, 5.055, 15.788], [10.352, 5.6, 17.312], [6.757, 3.21, 16.073], [1.475, 5.041, 14.02], [1.62, 6.757, 17.767], [9.746, 7.523, 14.013], [3.294, 6.994, 13.43], [2.815, 1.064, 13.711], [4.899, 1.344, 18.494], [3.431, 5.505, 17.76], [7.013, 6.998, 19.734], [7.377, 5.917, 14.221], [7.485, 1.654, 16.918], [6.625, 0.138, 14.806], [6.195, 1.707, 11.442], [2.041, 1.297, 18.563]]}, "run_times": ["melt and quench of 2 cells with the learned potential PET-MAD, 64 runs (168 atoms): 2,917 to 5,629 s each on 4 vCPUs (AMD EPYC, Intel Xeon).", "r²SCAN relaxation, 128 runs (168 atoms): 474 to 12,619 s each on 16 vCPUs (AMD EPYC, Intel Xeon).", "HSE06 single point, 4 runs (168 atoms): 518 to 1,249 s each on 16 vCPUs (AMD EPYC, Intel Xeon)."]}